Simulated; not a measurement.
{"formula": "BaB4O7", "space_group": "Pnma", "property": "band gap", "method": {"name": "HSE06, without phonons or spin–orbit coupling, but for the values that name the coupling", "program": "dft"}, "notes": ["HSE06's band edges were sought on its k-mesh, at points where the ground state's bands lie at or near their edges, and where its own levels pointed to a narrower gap. So a place that symmetry doesn't fix is usually taken from those bands, and is only rough.", "Coordinates of k are in the reciprocal axes of the conventional cell.", "The remaining notes are on the crystal's structure and ground state.", "The measured crystal that matches it was made under high pressure, and may be only metastable at normal pressure."], "values": {"band_gap_eV": 8.39, "gap_type": "indirect", "valence_top_at": "zone-boundary point k = (0, 0, 0.5)", "conduction_bottom_at": "near k = (0, 0, 0.05)", "least_direct_gap_eV": 8.54, "least_direct_gap_at": "near k = (0, 0, 0.05)", "band_gap_with_spin_orbit_eV": 8.4}, "structure": {"cell": {"a": 9.014, "b": 10.997, "c": 4.306}, "sites": [["Ba", "4c", 0.1473, 0.25, 0.2297], ["B", "8d", 0.0894, 0.6264, 0.2062], ["B", "8d", 0.1578, 0.0005, 0.7216], ["O", "4c", 0.3665, 0.25, 0.7861], ["O", "8d", 0.0634, 0.1045, 0.7041], ["O", "8d", 0.1089, 0.6059, 0.8748], ["O", "8d", 0.1957, 0.538, 0.3777]], "relaxed_in": "r²SCAN", "starting_structure": "a measured one from the Crystallography Open Database"}, "ground_state": {"method": "r²SCAN", "program": "dft", "energy_above_hull_meV_per_atom": 0, "band_gap_eV": 7.2, "magnetic_order": "none"}, "notes_on_the_results": {"notes": ["The gap with spin–orbit coupling is HSE06's, plus the 0.01 eV that the coupling adds to the gap in r²SCAN on this structure."], "on_the_method": {"known_error": "In our tests on 19 crystals other than halides to which it gave over 6 eV, HSE06 missed the measured gap, mostly an edge of absorption, by 0.65 eV on average, and was usually too narrow."}}, "run_times": {"this_property": ["HSE06 single point with band energies (48 atoms, 12 k-points, bands at 2 k-points): 34 s on 16 vCPUs (AMD EPYC).", "r²SCAN+SOC single point with band energies (48 atoms, 24 k-points, with a search for the band edges over many further k-points): 38 s on 16 vCPUs (AMD EPYC).", "Together these used 19 vCPU-minutes.", "Of these, the runs added for a study of the band edges with spin–orbit coupling (methods run: r²SCAN+SOC) used 10 vCPU-minutes.", "A calculation may also rest on runs that weren't added for it."]}}